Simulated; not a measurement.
{"formula": "Fe2Co2Ni2GaAl", "space_group": "P-4m2", "property": "optical response and colour of a metal", "method": {"name": "r²SCAN", "program": "dft", "known_error": "In our tests on 21 metals, its reflectance near 633 nm missed the measured one by 4 percentage points in the median, but by 19 to 28 in copper, TiN and AuAl₂, and in an earlier test by 38 in VN."}, "notes": ["The spectrum is that of independent particles, without local fields or spin–orbit coupling. The free electrons' damping isn't calculated, but taken as 0.1 eV. The transitions between bands are smeared by 0.1 eV, and their lifetimes, which would smooth peaks and dips, are left out.", "A reflectance is a flat surface's at normal incidence, and the colour is that of its mirror reflection in daylight. They and ε are means over polarisations. The film is free-standing and has that mean ε, and the sunlight is AM1.5G. The sphere is far smaller than the wavelength, and a value for a range is a mean over photon energy. The dip is the lowest clear local minimum from 390 to 750 nm, and its place is only rough.", "These are the figures of the magnetic order that is given, and can change much with that order. The plasma energy and colour can be far off if the moments are false.", "The lowest plasmon is taken as the first energy at which ε₁ rises through zero with an ε₂ under 2, or under 5 if that zero is sharp. The strongest peak of energy loss can lie far higher. Over 8 eV ε₁ often grazes zero, so the plasmon can be many eV wide, and another zero could have counted. Its energy hasn't been tested against measurement.", "The remaining notes are on the crystal's structure and ground state.", "r²SCAN puts the magnetic metals Cr, Fe and Co too low in energy beside many of their compounds, so one that has been made can seem unstable, most of all where that element is among its competing phases.", "r²SCAN can give a metal moments that are too large, or that the real one lacks, and can choose the wrong order."], "structure": {"cell": {"a": 4.044, "c": 5.737}, "sites": [["Fe", "1a", 0, 0, 0], ["Fe", "1c", 0.5, 0.5, 0.5], ["Co", "2g", 0, 0.5, 0.2503], ["Ni", "2g", 0, 0.5, 0.7493], ["Ga", "1b", 0.5, 0.5, 0], ["Al", "1d", 0, 0, 0.5]], "relaxed_in": "r²SCAN", "starting_structure": "a calculated one from the Open Quantum Materials Database"}, "values": {"unscreened_plasma_energy_of_free_electrons_eV": 6.64, "polarisation_of_plasmon_and_onset": "none, as they are those of the mean ε", "lowest_plasmon_eV": 16.75, "interband_onset_eV": null, "reflectance_percent": {"450 nm": 60, "550 nm": 47, "633 nm": 54, "650 nm": 57}, "permittivity_at_633_nm": {"ε1": -1.6, "ε2": 18}, "dip_in_reflectance": {"wavelength_nm": 540, "reflectance_percent": 46}, "interband_ε2": {"0.5 eV": 13, "0.75 eV": 3.7, "1 eV": 1.6, "1.25 eV": 5.4, "1.5 eV": 12, "2 eV": 17, "3 eV": 12, "5 eV": 6.2}, "plasmonic_quality_−ε1/ε2_at_633_nm": 0.09, "colour_CIELAB": {"L*": 77, "a*": 6, "b*": -10, "C*": 11}, "sunlight_absorbed_by_an_opaque_piece_percent": 39, "daylight_through_a_10_nm_film_percent": 24, "width_of_hyperbolic_range_eV": 0.0, "absorption_of_a_small_sphere_in_water_um2_per_um3": {"400 to 700 nm": 14, "700 to 1350 nm": 7.8}, "mean_interband_ε2_from_800_to_2500_nm": 5.6}, "ground_state": {"method": "r²SCAN", "program": "dft", "energy_above_hull_meV_per_atom": 61, "magnetic_order": "ferromagnetic"}, "notes_on_the_results": {"notes": ["The free electrons' plasma energy is 6.64 eV (6.7 across c and 6.6 along c). The mean ε₁ first rises through zero at 1.36 eV, but with an ε₂ of 10 that is too damped to count as a plasmon. The lowest zero that is sharp, or has little loss, is the plasmon at 16.75 eV.", "Up to 8 eV, the mean ε₂ of the transitions between bands has local peaks of 27 at 1.8 eV, 27 at 2.5 eV and 7.7 at 6.8 eV. It is already over 1 at 0.3 eV, the lowest energy that is looked at, so no onset is given. A clear window, in which it stays under 1 just above the plasmon, is looked for only where the plasmon lies under 5 eV.", "Between 0.5 and 5 eV, a small sphere of it in water absorbs with its most prominent peak at 1.26 eV, where its cross-section for each volume is 17 μm² per μm³ and ε is −4.5 + 7.9i. By 5 eV that cross-section has risen further, to 65. The sphere's plasmon needs ε₁ near −3.5 and a small ε₂."]}, "run_times": {"this_property": ["r²SCAN single point with independent-particle optics (8 atoms, 864 k-points, 128 bands, k·p interpolation between the k-points, spin-polarised): 5.2 min on 4 vCPUs (AMD EPYC)."]}}